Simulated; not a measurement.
{"formula": "Li3AgNp2S6", "space_group": "C2/m", "property": "altermagnetism and spin splitting", "method": {"name": "r²SCAN", "program": "dft", "known_error": "Its classing of a given order agreed with a second analysis for all 137 antiferromagnets in our tests, so it is as sure as the calculated order and structure."}, "notes": ["These values belong to the calculated collinear order, which may well not be the real one, and another order would have others.", "The values leave out spin–orbit coupling.", "The remaining notes are on the crystal's structure and ground state.", "A partly filled 5f shell has several states in r²SCAN, and a calculation can end in one that is up to 0.1 eV per atom above the lowest, with another gap and another ranking of the magnetic orders.", "The moments on neptunium are the spins alone, without the orbital moment, which opposes the spin and is usually as large or larger. The real moments on neptunium, and their order, may be quite different, or they may vanish.", "r²SCAN puts the filled 5f levels of neptunium too high and the empty ones too low, so the real gap may be much wider than r²SCAN's.", "r²SCAN can choose the wrong magnetic order, or give one to a crystal that really has none."], "structure": {"cell": {"a": 16.467, "b": 3.951, "c": 7.65, "beta": 104.39}, "sites": [["Li", "2a", 0, 0, 0], ["Li", "4i", 0.3395, 0, 0.6713], ["Ag", "2c", 0, 0, 0.5], ["Np", "4i", 0.3437, 0, 0.1901], ["S", "4i", 0.1693, 0, 0.0697], ["S", "4i", 0.1723, 0, 0.5817], ["S", "4i", 0.4969, 0, 0.7571]], "relaxed_in": "r²SCAN", "starting_structure": "a calculated one from the Alexandria database"}, "values": {"is_altermagnet": false, "largest_spin_moment_within_a_sphere_μB": 2.88}, "ground_state": {"method": "r²SCAN", "program": "dft", "energy_above_hull_meV_per_atom": 26, "magnetic_order": "antiferromagnetic"}, "notes_on_the_results": {"notes": ["In the calculated order, spins are parallel out to 3.95 Å, and opposed in all of the Np–Np pairs at 4.17 Å. The real crystal's pattern can be another.", "It isn't an altermagnet, since a translation takes one spin's atoms to the other's, which makes the two spins' bands the same at every k-point. None of the orders that were searched is one."]}}